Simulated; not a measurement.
{"material": "amorphous SiO₂/largely crystalline HfO₂ with an oxide layer of 75% Sr and 25% Sc", "family": "dipole layers between amorphous silica and largely crystalline hafnia", "design": {"dopant": "Sc", "codopant": "Sr", "share": 75}, "added_cations_1e14_per_cm2": {"Sc": 1.81, "Sr": 5.44}, "method": "Learned potentials made this structure. NEP89 quenched the two films, and PET-MAD relaxed them, and then, with every mass set to 25 u, melted the middle of the stack at 5000 K, held it at 3200 K for 4.5 ps, cooled it to 1400 K in 9 ps and then to 100 K, and relaxed it. r²SCAN at 500 eV (PAW, Γ point, dipole correction) then relaxed it for up to 12 steps, towards 0.12 eV/Å. Atoms tagged 0 stayed where the potentials put them, and those tagged 2 moved as one body. The undoped stacks' and crystalline oxides' values were calculated beforehand in the DFT code, with the same PAW files. A threshold shift is the vacuum step of a blank, which is the same stack with a layer of HfO₂, less this stack's.", "check_against_measurements": "This method missed its check: for six elements, differences between mean shifts were 0.32 V off, where 0.25 was allowed and predicting no change gives 0.44. That supports a large change's direction, and not its size. The other quantities are unchecked. Measured with Sc alone, in other stacks: −0.05 V for a whole film of its oxide, with fixed charge taken out (Adachi et al., ECS Transactions 11(4), 157, 2007). Measured with Sr alone, in other stacks: the most negative of five caps of unknown dose (Kirsch et al., Applied Physics Letters, 2008), whose shifts were 0.25 to 0.6 V in size (Sivasubramani et al., VLSI Symposium 2007).", "limits": "There is no silicon channel, gate metal or fixed charge, and the layer was put at the interface by hand. The potentials have no explicit long-range electrostatics. PET-MAD's energies favour large dipoles more than r²SCAN's do, so it probably exaggerates differences between layers. The slab's free faces can set its gap. The melt's height is fixed by an assumed volume for each oxide, which the added thickness mostly repeats.", "note": "This is one small glass. Its step scatters from glass to glass by 0.6 to 1.2 V, depending on the layer, so only the mean of many is a prediction. A state's shares are as the DFT code divides it among the atoms, and another division would give other shares.", "zero_of_the_shifts": "The blank only adds HfO₂ to HfO₂, which should shift nothing, yet its vacuum step lies 0.26 ± 0.05 V from that of the stack with no layer, for an unknown cause. So the zero of these shifts is unsure by about that much, and those from the blank were mostly more negative than the measured ones.", "threshold_shift_of_all_cells_V": {"mean": -0.955, "standard_error": 0.077, "cells": 127, "mean_from_the_stack_with_no_layer": -0.691}, "r2SCAN": {"vacuum_step_hafnia_less_silica_eV": -0.729, "slab_gap_eV": 4.429, "highest_filled_state_shares": {"Si": 0.0, "O": 0.95, "Hf": 0.05, "Sr": 0.0, "Sc": 0.0}, "lowest_empty_state_shares": {"Si": 0.01, "O": 0.4, "Hf": 0.56, "Sr": 0.02, "Sc": 0.01}, "threshold_shift_V": -0.898, "largest_force_left_eV_per_angstrom": 0.077, "dopants": {"Sc": {"effective_coordination_number": 4.03, "oxygen_bond_angstrom": 2.002, "share_of_its_oxygens_on_Si": 0.38, "share_of_its_oxygens_on_Hf": 0.62}, "Sr": {"effective_coordination_number": 5.54, "oxygen_bond_angstrom": 2.546, "share_of_its_oxygens_on_Si": 0.75, "share_of_its_oxygens_on_Hf": 0.36}}, "Si_O_Si_bridges": 41, "oxygens_on_one_Si": 14, "O_O_bonds": 0}, "structure_from_the_learned_potentials": {"cell_angstrom": [10.5, 10.5, 29.0], "elements": "Si Si O O Si O O Si O Si Si Si O O O O Si Si O O O O Si O O O O O Si O Si O O O O O Si O Si O Si O O O O O O O O O Si O Si Si Si Si O Si O O O O O Si Si O O O O O O Si O O O O O O Hf O O O O O Hf O O Hf O Hf O O Hf O O O Hf Hf O Hf Hf O O Hf O O O O Hf Hf O Hf Hf Hf O O O O Hf O O O O O O O Hf O Hf Hf O O Hf O O O O Hf Hf Hf O Hf O O O O Sr Sc Sr O O O O O Sr Sr Sr Sr O Sc O", "tags": "10011110111001011101001010100101101010011100011111101000111000010011101011221221211222222111112112122221121222212121111222111111212221212121112211111111111111111", "positions_angstrom": [[6.273, 7.408, 15.236], [10.06, 7.42, 6.302], [2.42, 7.739, 7.441], [3.792, 7.695, 9.599], [1.257, 0.939, 14.631], [0.554, 3.409, 9.468], [6.148, 6.174, 9.547], [6.4, 3.985, 6.849], [5.797, 10.05, 10.778], [2.62, 1.9, 11.978], [7.807, 2.57, 11.256], [7.18, 6.887, 5.996], [9.618, 8.591, 7.354], [6.924, 2.245, 12.588], [2.889, 2.609, 8.365], [0.856, 9.632, 10.194], [0.267, 3.635, 11.054], [7.324, 5.045, 9.465], [6.654, 5.325, 5.906], [0.134, 5.188, 11.464], [2.307, 5.9, 5.645], [6.117, 7.909, 5.265], [4.62, 6.337, 10.163], [0.992, 3.598, 6.839], [4.115, 4.75, 9.9], [8.722, 7.001, 5.436], [9.944, 7.66, 11.032], [6.251, 1.048, 8.413], [8.091, 9.01, 7.719], [5.324, 10.065, 18.569], [3.432, 8.661, 8.291], [4.148, 2.424, 12.25], [2.16, 0.974, 13.262], [0.709, 1.144, 8.286], [7.05, 3.889, 10.62], [4.889, 4.062, 7.418], [9.356, 6.163, 11.233], [2.571, 5.163, 8.119], [4.986, 8.916, 5.89], [1.437, 8.566, 12.616], [1.67, 0.25, 9.357], [9.592, 9.847, 12.354], [0.806, 8.001, 5.398], [0.138, 6.085, 7.063], [6.625, 2.439, 6.268], [5.062, 0.476, 13.736], [7.823, 1.281, 10.333], [8.183, 6.181, 12.323], [9.362, 2.942, 11.552], [8.739, 5.736, 9.77], [1.388, 8.456, 14.285], [2.778, 10.134, 8.284], [0.187, 9.01, 11.582], [1.266, 2.675, 8.174], [3.678, 4.028, 8.485], [6.469, 0.862, 6.788], [4.719, 6.648, 11.72], [5.378, 1.977, 13.338], [5.373, 6.062, 15.059], [7.447, 4.266, 8.048], [7.717, 10.283, 6.732], [4.834, 8.659, 7.497], [3.55, 8.438, 5.204], [6.773, 0.205, 9.715], [1.484, 5.181, 6.893], [7.299, 7.582, 7.482], [2.474, 1.037, 10.582], [7.791, 9.477, 9.231], [0.098, 2.054, 14.778], [5.354, 0.035, 5.863], [2.905, 8.305, 14.802], [2.321, 7.546, 5.826], [2.531, 9.597, 18.128], [7.841, 0.9, 19.998], [3.643, 4.404, 23.745], [6.088, 7.898, 23.793], [7.756, 2.874, 18.054], [6.408, 6.146, 21.981], [7.524, 0.898, 22.261], [2.564, 6.642, 17.874], [3.687, 6.143, 21.784], [10.457, 0.894, 19.937], [2.474, 7.864, 20.127], [8.941, 9.646, 21.784], [7.525, 4.397, 22.267], [8.895, 7.898, 23.742], [3.642, 0.899, 23.736], [2.276, 7.895, 22.262], [6.083, 0.894, 23.786], [1.006, 3.219, 16.363], [4.968, 7.711, 19.636], [4.768, 5.372, 17.842], [9.207, 9.652, 19.696], [5.645, 8.113, 16.605], [8.889, 0.9, 23.737], [7.875, 9.517, 18.131], [1.136, 7.948, 18.453], [10.189, 6.146, 23.37], [9.846, 4.32, 15.97], [2.276, 4.397, 22.267], [4.941, 9.644, 23.364], [6.406, 2.648, 21.978], [1.161, 9.647, 21.983], [6.338, 4.3, 18.684], [2.269, 2.638, 18.155], [6.087, 4.393, 23.796], [6.162, 8.379, 13.964], [8.935, 2.651, 21.784], [4.938, 6.144, 23.372], [2.273, 0.898, 22.265], [3.686, 2.654, 21.786], [9.106, 6.124, 19.607], [7.528, 7.896, 22.266], [3.601, 2.843, 19.652], [1.157, 6.145, 21.975], [10.321, 7.895, 19.991], [4.992, 4.424, 20.127], [7.781, 7.964, 20.145], [9.277, 2.72, 19.522], [8.893, 4.404, 23.742], [3.689, 9.644, 21.78], [1.156, 2.646, 21.975], [2.795, 0.88, 20.047], [0.011, 9.65, 17.971], [2.474, 4.48, 20.137], [10.179, 4.457, 19.468], [1.29, 0.84, 18.399], [5.264, 2.392, 18.532], [10.188, 9.645, 23.372], [3.684, 6.029, 19.563], [0.838, 7.894, 23.792], [0.832, 0.898, 23.794], [4.938, 2.646, 23.371], [7.105, 0.747, 16.289], [0.836, 4.394, 23.792], [7.411, 6.113, 18.315], [3.645, 7.897, 23.735], [3.793, 9.472, 19.691], [10.187, 2.647, 23.369], [6.539, 7.983, 18.441], [1.543, 3.094, 11.888], [6.767, 0.972, 18.192], [6.412, 9.645, 21.973], [8.935, 6.148, 21.784], [5.616, 3.081, 14.476], [2.34, 4.56, 15.846], [8.917, 9.544, 15.866], [3.636, 5.939, 16.228], [7.565, 8.626, 11.957], [10.293, 2.102, 17.725], [7.872, 7.183, 15.592], [7.754, 4.369, 20.174], [10.093, 6.759, 17.781], [0.714, 9.909, 14.787], [4.373, 10.172, 15.878], [5.996, 5.047, 12.913], [4.15, 8.98, 12.423], [8.05, 2.704, 15.31], [2.096, 1.252, 16.007], [9.623, 6.236, 15.925], [0.314, 7.429, 14.903]]}, "structure_after_r2SCAN": {"cell_angstrom": [10.5, 10.5, 29.0], "elements": "Si Si O O Si O O Si O Si Si Si O O O O Si Si O O O O Si O O O O O Si O Si O O O O O Si O Si O Si O O O O O O O O O Si O Si Si Si Si O Si O O O O O Si Si O O O O O O Si O O O O O O Hf O O O O O Hf O O Hf O Hf O O Hf O O O Hf Hf O Hf Hf O O Hf O O O O Hf Hf O Hf Hf Hf O O O O Hf O O O O O O O Hf O Hf Hf O O Hf O O O O Hf Hf Hf O Hf O O O O Sr Sc Sr O O O O O Sr Sr Sr Sr O Sc O", "tags": "10011110111001011101001010100101101010011100011111101000111000010011101011221221211222222111112112122221121222212121111222111111212221212121112211111111111111111", "positions_angstrom": [[6.426, 7.586, 14.945], [10.06, 7.42, 6.302], [2.42, 7.739, 7.441], [3.818, 7.699, 9.58], [1.427, 1.035, 14.465], [0.562, 3.423, 9.447], [6.195, 6.156, 9.597], [6.4, 3.985, 6.849], [5.881, 10.138, 10.773], [2.787, 1.932, 11.848], [7.953, 2.55, 11.211], [7.18, 6.887, 5.996], [9.618, 8.591, 7.354], [7.08, 2.16, 12.516], [2.889, 2.609, 8.365], [0.79, 9.701, 10.166], [0.377, 3.636, 11.044], [7.389, 5.048, 9.464], [6.654, 5.325, 5.906], [0.23, 5.186, 11.435], [2.307, 5.9, 5.645], [6.117, 7.909, 5.265], [4.634, 6.343, 10.155], [0.992, 3.598, 6.839], [4.134, 4.756, 9.887], [8.722, 7.001, 5.436], [10.04, 7.647, 10.989], [6.251, 1.048, 8.413], [8.091, 9.01, 7.719], [5.539, 10.339, 18.201], [3.432, 8.661, 8.291], [4.323, 2.437, 12.044], [2.358, 1.009, 13.126], [0.709, 1.144, 8.286], [7.184, 3.876, 10.608], [4.889, 4.062, 7.418], [9.452, 6.148, 11.188], [2.571, 5.163, 8.119], [4.986, 8.916, 5.89], [1.581, 8.646, 12.471], [1.67, 0.257, 9.336], [9.626, 9.754, 12.422], [0.806, 8.001, 5.398], [0.138, 6.085, 7.063], [6.625, 2.439, 6.268], [5.12, 0.536, 13.626], [7.975, 1.31, 10.217], [8.275, 6.13, 12.268], [9.499, 2.91, 11.565], [8.809, 5.755, 9.721], [1.554, 8.518, 14.132], [2.778, 10.134, 8.284], [0.237, 9.012, 11.561], [1.266, 2.675, 8.174], [3.678, 4.028, 8.485], [6.469, 0.862, 6.788], [4.708, 6.681, 11.697], [5.501, 2.005, 13.212], [5.57, 6.22, 14.797], [7.447, 4.266, 8.048], [7.717, 10.283, 6.732], [4.834, 8.659, 7.497], [3.55, 8.438, 5.204], [6.849, 0.258, 9.699], [1.484, 5.181, 6.893], [7.299, 7.582, 7.482], [2.547, 1.022, 10.506], [7.815, 9.48, 9.227], [0.267, 2.147, 14.504], [5.354, 0.035, 5.863], [3.059, 8.271, 14.652], [2.321, 7.546, 5.826], [2.765, 9.861, 17.767], [8.041, 1.192, 19.615], [3.846, 4.704, 23.37], [6.292, 8.198, 23.418], [7.953, 3.155, 17.663], [6.612, 6.446, 21.605], [7.728, 1.198, 21.885], [2.745, 6.918, 17.52], [3.891, 6.443, 21.409], [10.657, 1.179, 19.597], [2.676, 8.16, 19.761], [9.145, 9.946, 21.408], [7.729, 4.697, 21.891], [9.099, 8.198, 23.366], [3.845, 1.199, 23.36], [2.48, 8.195, 21.887], [6.287, 1.194, 23.41], [1.206, 3.453, 16.034], [5.171, 7.999, 19.266], [4.927, 5.621, 17.485], [9.416, 9.948, 19.318], [5.798, 8.324, 16.284], [9.093, 1.2, 23.362], [8.093, 9.795, 17.734], [1.327, 8.227, 18.11], [10.393, 6.446, 22.994], [10.033, 4.517, 15.627], [2.48, 4.697, 21.892], [5.145, 9.944, 22.989], [6.61, 2.948, 21.603], [1.365, 9.947, 21.607], [6.524, 4.576, 18.308], [2.453, 2.952, 17.803], [6.291, 4.693, 23.421], [6.285, 8.524, 13.659], [9.139, 2.951, 21.409], [5.142, 6.444, 22.997], [2.477, 1.198, 21.89], [3.89, 2.954, 21.411], [9.307, 6.394, 19.256], [7.732, 8.196, 21.891], [3.806, 3.142, 19.276], [1.361, 6.445, 21.6], [10.518, 8.184, 19.648], [5.206, 4.715, 19.766], [7.98, 8.26, 19.775], [9.473, 3.001, 19.161], [9.097, 4.704, 23.367], [3.893, 9.944, 21.405], [1.36, 2.946, 21.6], [3.013, 1.17, 19.666], [0.236, 9.933, 17.643], [2.683, 4.779, 19.767], [10.384, 4.734, 19.144], [1.503, 1.114, 18.067], [5.466, 2.66, 18.177], [10.392, 9.945, 22.996], [3.89, 6.316, 19.191], [1.042, 8.194, 23.417], [1.036, 1.198, 23.419], [5.142, 2.946, 22.996], [7.309, 1.001, 15.908], [1.04, 4.694, 23.417], [7.62, 6.395, 17.93], [3.849, 8.197, 23.359], [4.01, 9.746, 19.337], [10.391, 2.947, 22.994], [6.762, 8.275, 18.095], [1.72, 3.139, 11.786], [6.982, 1.254, 17.805], [6.616, 9.945, 21.597], [9.139, 6.448, 21.409], [5.696, 3.173, 14.281], [2.518, 4.786, 15.468], [8.983, 9.773, 15.279], [3.76, 6.217, 15.874], [7.627, 8.538, 11.73], [10.494, 2.391, 17.406], [8.026, 7.429, 15.277], [7.95, 4.658, 19.792], [10.307, 6.992, 17.472], [0.961, 9.988, 14.662], [4.449, 10.333, 15.764], [6.021, 5.056, 12.772], [4.244, 9.067, 12.308], [8.276, 2.931, 14.974], [2.249, 1.425, 15.816], [9.715, 6.414, 15.688], [0.422, 7.528, 14.642]]}, "run_times": ["melt and quench of 2 cells with the learned potential PET-MAD, 64 runs (161 atoms): 1,983 to 5,101 s each on 4 vCPUs (AMD EPYC, Intel Xeon).", "r²SCAN relaxation, 127 runs (161 atoms): 94 to 748 s each on 16 vCPUs (AMD EPYC, Intel Xeon).", "HSE06 single point, 4 runs (161 atoms): 388 to 964 s each on 16 vCPUs (AMD EPYC, Intel Xeon)."]}